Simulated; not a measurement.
{"formula": "LaRhCu4", "space_group": "Cmmm", "property": "electric field gradients and quadrupole couplings", "method": {"name": "r²SCAN", "program": "dft", "known_error": "In our tests on 74 crystals, 83 quadrupole couplings of various elements lay typically 10% from the measured ones, and within 25% four times in five, though small ones can be far off."}, "notes": ["The gradients are for atoms at rest. Vzz is the tensor's principal value of largest size. A coupling is the size of eQVzz/h, for the isotope's tabulated quadrupole moment Q (Stone, IAEA, INDC(NDS)-0833, 2021). A site's number counts its element's sites in the structure's order."], "caution": "Some of these results are doubtful; see the notes after them.", "structure": {"cell": {"a": 4.942, "b": 9.417, "c": 4.025}, "sites": [["La", "2a", 0, 0, 0], ["Rh", "2c", 0.5, 0, 0.5], ["Cu", "4f", 0.25, 0.25, 0.5], ["Cu", "4i", 0, 0.3233, 0]], "relaxed_in": "r²SCAN", "starting_structure": "a guess, made by putting other elements into another crystal's structure, and relaxing or resizing it with learned potentials"}, "values": {"sites": {"La": {"Vzz_1e21_V_per_m2": 8.45, "asymmetry": 0.9, "isotope": "139La", "quadrupole_coupling_size_MHz": 42.1, "highest_NQR_line_MHz": 8.25}, "Rh": {"Vzz_1e21_V_per_m2": -11.0, "asymmetry": 0.78}, "Cu1": {"Vzz_1e21_V_per_m2": -5.26, "asymmetry": 0.85, "Vzz_axis": "at 55° to its shortest bond (to Cu)", "isotope": "63Cu", "quadrupole_coupling_size_MHz": 28.0, "highest_NQR_line_MHz": 15.6}, "Cu2": {"Vzz_1e21_V_per_m2": -5.39, "asymmetry": 0.08, "Vzz_axis": "along c", "isotope": "63Cu", "quadrupole_coupling_size_MHz": 28.7, "highest_NQR_line_MHz": 14.4}}}, "ground_state": {"method": "r²SCAN", "program": "dft", "energy_above_hull_meV_per_atom": 0, "magnetic_order": "none"}, "notes_on_the_results": {"notes": ["By Löwdin's projections, Cu1's d orbitals hold 9.75 electrons, and dxy + dx²−y² − (dxz + dyz)/2 − dz² is +0.02, with z along the axis of Vzz; Cu2's d orbitals hold 9.73 electrons, and dxy + dx²−y² − (dxz + dyz)/2 − dz² is +0.02, with z along the axis of Vzz. These counts move charge from anions to cations, so they compare only between sites with like neighbours, and to about 0.03 electron. A positive imbalance makes Vzz more positive, but uneven p orbitals, which aren't counted, often outweigh it.", "At La and Rh, a coarser mesh of k-points may change the gradient by up to a quarter, or by 0.04 × 10²¹ V/m² where it is small.", "Where the asymmetry is near 1, Vzz's sign and axis say little."]}, "run_times": {"this_property": ["r²SCAN single point with electric field gradients (6 atoms, 4,320 k-points): 26 s on 16 vCPUs (AMD EPYC).", "r²SCAN single point with electric field gradients (6 atoms, 2,080 k-points): 44 s on 4 vCPUs (AMD EPYC).", "r²SCAN single point (6 atoms, 960 k-points): 33 s on 4 vCPUs (AMD EPYC).", "Together these used 12 vCPU-minutes."]}}